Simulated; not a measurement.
{"material": "amorphous Tb₀.₆Si₀.₄O₁.₇ on GaN", "family": "amorphous insulators on GaN and silicon carbide", "design": {"channel": "GaN", "host": "Tb", "guest": "Si", "share": 0.4, "nitrogen": 0}, "what": "one cell of amorphous Tb₀.₆Si₀.₄O₁.₇", "formula": "Tb24O68Si16", "method": "Quenched from the melt with the learned potential PET-MAD, which also gave the vibrations, and relaxed with its cell in r²SCAN (our DFT code). The gap with vibrations is from one snapshot, so its difference from the gap at rest is noisy. A gap is at Γ. It passes over one filled level for every 20 anions, and up to as many empty ones that are spread over fewer than ten atoms. The optical permittivity is from r²SCAN in VASP.", "check_against_measurements": {"summary": "Barriers for holes were compared with 18 photoemission values from three groups, mostly of simple oxides on GaN. A change of insulator within one group's values was 0.63 eV off, against 1.03 eV for predicting no change, but among the metal oxides alone it was hardly better than predicting no change. Barriers for electrons failed the same check (1.6 eV off, no better than no change), and oxynitrides, the interface's own dipole and the other properties are unchecked.", "properties": {"barrier for holes": {"bar": "missed, with an error in a change of 0.63 eV, where 0.5 was allowed and predicting no change gives 1.03", "least_change_taken_as_resolved": "0.65 eV"}}, "failed": {"barrier for electrons": "an error in a change of 1.63 eV, against a bar of 0.50 and 1.60 for predicting no change"}}, "known_limit": "Against 12 measured cases on GaN and SiC, ten of this method's conduction edges were within about 0.8 eV, as often high as low. MgO's was about 3 eV too low, and that of an oxide of Al and Ti 1.5 eV too high. So a change in the barrier for electrons between insulators was no better than predicting none. Where our DFT code holds a lanthanide's 4f shell in the core, it uses pslibrary's PAW files with an added f projector. That projector was set by agreement with VASP, so a repeat in VASP isn't wholly independent.", "caveats": ["The learned potential treated Tb as Y. DFT has Tb with its 4f shell in the core, so the edges leave out any 4f levels.", "By our own rule, a cell is partly crystallised if its cations' strongest Bragg peak is over half a perfect crystal's. Glassy ones have 0.15 to 0.4 of it, and some lie between.", "The hybrid's gaps of these glasses can miss those of real films by about 2 eV either way. Silica's is 9.9 eV against a measured 8.9 (Afanas'ev and Stesmans, 2000), and MgO's barriers on GaN are 2.3 eV for holes and 0.1 for electrons, against a measured 1.2 and 2.8 (Supardan and colleagues, 2019)."], "quench_ps": 13.8, "partly_crystallised": false, "density_g_cm3": 5.786, "optical_permittivity_zz": 3.09, "gap_ev": {"r2scan": 4.656, "hse06": 5.689, "dielectric_dependent_pbe0": 7.117, "dielectric_dependent_pbe0_with_vibrations": 6.846}, "cations": {"Si": {"anions_around": 4.0, "median_bond_angstrom": 1.63}, "Tb": {"anions_around": 6.417, "median_bond_angstrom": 2.321}}, "largest_force_left_ev_angstrom": 0.029, "structure_from_learned_potential": {"lattice_angstrom": [[11.52, 0.0, 0.0], [0.0, 11.52, 0.0], [0.0, 0.0, 11.52]], "sites_fractional": [["Tb", 0.5084, 0.9891, 0.1225], ["Si", 0.7456, 0.8305, 0.287], ["Tb", 0.8034, 0.9223, 0.0637], ["O", 0.3319, 0.1264, 0.0287], ["Si", 0.9787, 0.1896, 0.4286], ["O", 0.3056, 0.6835, 0.9957], ["Si", 0.4205, 0.5928, 0.0062], ["Tb", 0.8941, 0.597, 0.2291], ["O", 0.373, 0.8075, 0.6362], ["O", 0.1997, 0.6375, 0.4407], ["O", 0.4913, 0.2496, 0.8898], ["Tb", 0.8448, 0.1996, 0.6378], ["O", 0.3179, 0.4896, 0.7303], ["O", 0.2084, 0.9616, 0.5481], ["O", 0.0565, 0.2323, 0.5409], ["O", 0.0616, 0.8435, 0.3696], ["Tb", 0.5612, 0.5936, 0.2939], ["O", 0.7338, 0.0077, 0.8819], ["Si", 0.5794, 0.0257, 0.5772], ["Tb", 0.1264, 0.4859, 0.0766], ["Si", 0.6975, 0.4092, 0.707], ["Si", 0.68, 0.4119, 0.1453], ["O", 0.9958, 0.0491, 0.4317], ["O", 0.1826, 0.4748, 0.2686], ["Tb", 0.7445, 0.6127, 0.522], ["O", 0.6531, 0.8244, 0.9842], ["O", 0.2999, 0.2701, 0.1962], ["Si", 0.0045, 0.2757, 0.8776], ["Tb", 0.2163, 0.6427, 0.7762], ["O", 0.1544, 0.7778, 0.6685], ["O", 0.4933, 0.0625, 0.6782], ["O", 0.2596, 0.4005, 0.5122], ["O", 0.3864, 0.8317, 0.4051], ["O", 0.8612, 0.656, 0.9424], ["O", 0.7958, 0.4398, 0.6123], ["Tb", 0.2184, 0.303, 0.3651], ["O", 0.6323, 0.4783, 0.43], ["Tb", 0.0739, 0.0246, 0.0154], ["O", 0.3117, 0.1201, 0.4023], ["Tb", 0.6951, 0.2069, 0.9222], ["Tb", 0.8164, 0.9042, 0.6901], ["O", 0.8857, 0.2655, 0.955], ["O", 0.2456, 0.9623, 0.7681], ["O", 0.5642, 0.4396, 0.6689], ["O", 0.3868, 0.5445, 0.347], ["Tb", 0.4716, 0.2701, 0.0929], ["Tb", 0.3828, 0.1034, 0.8215], ["O", 0.3516, 0.873, 0.1475], ["O", 0.032, 0.6594, 0.1064], ["O", 0.5657, 0.8901, 0.5356], ["O", 0.6129, 0.1317, 0.067], ["Tb", 0.9347, 0.2539, 0.1494], ["O", 0.9796, 0.8526, 0.9792], ["O", 0.827, 0.9186, 0.3613], ["O", 0.7281, 0.4848, 0.8213], ["O", 0.7161, 0.5458, 0.1685], ["O", 0.4868, 0.1369, 0.2529], ["O", 0.0721, 0.6426, 0.8924], ["O", 0.9348, 0.0493, 0.6966], ["O", 0.5082, 0.6023, 0.8995], ["O", 0.0375, 0.2444, 0.3157], ["Si", 0.2361, 0.1658, 0.1274], ["O", 0.375, 0.4609, 0.013], ["O", 0.0783, 0.3956, 0.9073], ["Si", 0.4445, 0.1603, 0.3858], ["Tb", 0.461, 0.4196, 0.8301], ["Tb", 0.1191, 0.0901, 0.6766], ["O", 0.8153, 0.6806, 0.696], ["O", 0.4983, 0.9721, 0.9168], ["O", 0.9035, 0.6075, 0.421], ["O", 0.6576, 0.9109, 0.2125], ["O", 0.9678, 0.316, 0.7442], ["O", 0.5563, 0.1082, 0.4607], ["Si", 0.9533, 0.9144, 0.4236], ["Tb", 0.9264, 0.528, 0.7864], ["Tb", 0.0458, 0.6886, 0.523], ["Tb", 0.4336, 0.4737, 0.5238], ["O", 0.0661, 0.1473, 0.8681], ["O", 0.4597, 0.659, 0.1288], ["O", 0.7633, 0.3204, 0.2159], ["O", 0.9187, 0.0636, 0.0991], ["O", 0.1891, 0.0459, 0.1881], ["O", 0.7015, 0.2714, 0.7372], ["O", 0.5585, 0.3979, 0.2207], ["O", 0.9279, 0.8493, 0.5463], ["O", 0.2524, 0.2174, 0.7259], ["Si", 0.9858, 0.7102, 0.9835], ["Si", 0.2527, 0.583, 0.3264], ["Si", 0.6207, 0.9174, 0.8797], ["Tb", 0.6899, 0.6718, 0.8595], ["O", 0.6418, 0.8376, 0.7657], ["O", 0.0762, 0.5526, 0.6721], ["O", 0.9685, 0.4397, 0.1465], ["O", 0.1155, 0.2203, 0.0765], ["O", 0.7164, 0.0438, 0.6081], ["O", 0.5148, 0.6649, 0.519], ["Si", 0.4599, 0.7959, 0.5191], ["Si", 0.3346, 0.7397, 0.1298], ["O", 0.6906, 0.7233, 0.3586], ["O", 0.8419, 0.2236, 0.4447], ["Si", 0.2518, 0.8795, 0.6525], ["Tb", 0.2373, 0.9371, 0.3539], ["Tb", 0.6571, 0.3013, 0.3776], ["Tb", 0.1654, 0.3737, 0.667], ["O", 0.6427, 0.372, 0.0178], ["O", 0.4598, 0.298, 0.4196], ["O", 0.8332, 0.7777, 0.1879], ["O", 0.2481, 0.6832, 0.2218]]}, "structure_after_r2scan": {"lattice_angstrom": [[11.234, 0.182, -0.338], [0.182, 11.14, 0.254], [-0.338, 0.254, 12.293]], "sites_fractional": [["Tb", 0.4949, 0.9939, 0.1114], ["Si", 0.7474, 0.8261, 0.2838], ["Tb", 0.8173, 0.9044, 0.0702], ["O", 0.3417, 0.1381, 0.0559], ["Si", 0.9716, 0.1959, 0.4473], ["O", 0.273, 0.6661, 0.9897], ["Si", 0.4089, 0.5964, 0.0003], ["Tb", 0.9352, 0.5786, 0.2398], ["O", 0.3926, 0.8135, 0.6217], ["O", 0.2158, 0.6859, 0.4199], ["O", 0.4939, 0.2529, 0.8921], ["Tb", 0.8465, 0.2018, 0.6444], ["O", 0.3022, 0.4897, 0.7423], ["O", 0.2115, 0.9785, 0.5526], ["O", 0.0484, 0.2345, 0.5571], ["O", 0.0477, 0.8586, 0.3858], ["Tb", 0.5704, 0.5993, 0.2759], ["O", 0.739, 0.0146, 0.9102], ["Si", 0.5819, 0.0357, 0.569], ["Tb", 0.1394, 0.439, 0.0828], ["Si", 0.6769, 0.3953, 0.705], ["Si", 0.6961, 0.4107, 0.152], ["O", 0.9616, 0.0513, 0.4694], ["O", 0.1636, 0.5142, 0.2773], ["Tb", 0.7525, 0.61, 0.5164], ["O", 0.665, 0.8092, 0.9797], ["O", 0.2821, 0.2993, 0.1947], ["Si", 0.0128, 0.262, 0.8899], ["Tb", 0.2079, 0.648, 0.7844], ["O", 0.1709, 0.7755, 0.6514], ["O", 0.4886, 0.0728, 0.6546], ["O", 0.2534, 0.4213, 0.5085], ["O", 0.4067, 0.8542, 0.4068], ["O", 0.8512, 0.6325, 0.9364], ["O", 0.784, 0.4339, 0.63], ["Tb", 0.2154, 0.3235, 0.3651], ["O", 0.6327, 0.4789, 0.4218], ["Tb", 0.1046, 0.0003, 0.0298], ["O", 0.306, 0.1306, 0.3964], ["Tb", 0.6997, 0.2126, 0.9319], ["Tb", 0.808, 0.8908, 0.6794], ["O", 0.8958, 0.2505, 0.964], ["O", 0.2678, 0.9493, 0.7592], ["O", 0.5406, 0.4088, 0.6536], ["O", 0.3888, 0.5661, 0.33], ["Tb", 0.477, 0.2819, 0.0906], ["Tb", 0.4018, 0.1062, 0.7999], ["O", 0.3031, 0.8874, 0.0634], ["O", 0.0395, 0.6236, 0.0837], ["O", 0.5903, 0.8913, 0.5444], ["O", 0.6117, 0.1332, 0.0731], ["Tb", 0.9388, 0.2224, 0.1618], ["O", 0.9785, 0.8348, 0.9863], ["O", 0.8108, 0.9329, 0.3512], ["O", 0.6748, 0.4752, 0.8125], ["O", 0.7426, 0.5409, 0.1838], ["O", 0.4835, 0.1456, 0.2524], ["O", 0.0496, 0.6525, 0.8674], ["O", 0.933, 0.0313, 0.709], ["O", 0.483, 0.6215, 0.8953], ["O", 0.0375, 0.2288, 0.338], ["Si", 0.2437, 0.171, 0.1438], ["O", 0.3839, 0.4562, 0.0111], ["O", 0.0766, 0.3902, 0.9169], ["Si", 0.4391, 0.1672, 0.3734], ["Tb", 0.4666, 0.4311, 0.8256], ["Tb", 0.1167, 0.0827, 0.6971], ["O", 0.7972, 0.6737, 0.6995], ["O", 0.5033, 0.9772, 0.9209], ["O", 0.9187, 0.5886, 0.4246], ["O", 0.6504, 0.8894, 0.1956], ["O", 0.974, 0.3012, 0.7594], ["O", 0.5557, 0.1147, 0.4525], ["Si", 0.93, 0.918, 0.4321], ["Tb", 0.9213, 0.5215, 0.782], ["Tb", 0.0585, 0.6853, 0.5148], ["Tb", 0.441, 0.4819, 0.5022], ["O", 0.0827, 0.1292, 0.885], ["O", 0.4441, 0.6745, 0.1105], ["O", 0.7684, 0.3002, 0.2215], ["O", 0.9475, 0.0332, 0.1142], ["O", 0.2113, 0.0463, 0.2074], ["O", 0.7044, 0.2571, 0.7485], ["O", 0.5676, 0.4076, 0.2141], ["O", 0.8995, 0.8263, 0.5342], ["O", 0.2496, 0.2165, 0.7322], ["Si", 0.9796, 0.6889, 0.9735], ["Si", 0.2529, 0.6198, 0.3139], ["Si", 0.6311, 0.9215, 0.8923], ["Tb", 0.6779, 0.6714, 0.851], ["O", 0.6445, 0.8596, 0.7763], ["O", 0.0641, 0.556, 0.6712], ["O", 0.9843, 0.4084, 0.1641], ["O", 0.1165, 0.2131, 0.0814], ["O", 0.719, 0.0582, 0.6048], ["O", 0.5313, 0.665, 0.5225], ["Si", 0.4784, 0.8024, 0.5172], ["Si", 0.3068, 0.7503, 0.098], ["O", 0.6911, 0.7243, 0.3604], ["O", 0.8358, 0.249, 0.456], ["Si", 0.2678, 0.8817, 0.6436], ["Tb", 0.2304, 0.9413, 0.3744], ["Tb", 0.6571, 0.2956, 0.3686], ["Tb", 0.1656, 0.3782, 0.6574], ["O", 0.6569, 0.3803, 0.0295], ["O", 0.4451, 0.3108, 0.3993], ["O", 0.8509, 0.768, 0.2112], ["O", 0.2461, 0.7237, 0.2111]]}, "run_times": ["r²SCAN and HSE06 on the channel's crystal in our DFT code (4 atoms): 11 s on 16 vCPUs (Intel Xeon).", "melt, quench and vibrations of the glass with PET-MAD, 6 runs (108 atoms): 1,714 to 2,424 s each on 4 vCPUs (AMD EPYC).", "r²SCAN relaxation of the glass in our DFT code, 6 runs (108 atoms): 284 to 584 s each on 16 vCPUs (Intel Xeon).", "levels of the glass in our DFT code, once with HSE06 and twice with dielectric-dependent PBE0, 6 runs (108 atoms): 328 to 396 s each on 16 vCPUs (Intel Xeon).", "melt and quench of the insulator on the channel with PET-MAD, 10 runs (285 atoms): 568 to 1,985 s each on 16 vCPUs (AMD EPYC, Intel Xeon).", "r²SCAN relaxation of the stack in our DFT code, 10 runs (375 atoms): 320 to 768 s each on 16 vCPUs (AMD EPYC, Intel Xeon)."]}